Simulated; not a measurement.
{"material": "amorphous SiO₂/largely crystalline HfO₂ with an oxide layer of 75% Ba and 25% Rb", "family": "dipole layers between amorphous silica and largely crystalline hafnia", "design": {"dopant": "Ba", "codopant": "Rb", "share": 25}, "added_cations_1e14_per_cm2": {"Ba": 5.44, "Rb": 1.81}, "method": "Learned potentials made this structure. NEP89 quenched the two films, and PET-MAD relaxed them, and then, with every mass set to 25 u, melted the middle of the stack at 5000 K, held it at 3200 K for 4.5 ps, cooled it to 1400 K in 9 ps and then to 100 K, and relaxed it. r²SCAN at 500 eV (PAW, Γ point, dipole correction) then relaxed it for up to 12 steps, towards 0.12 eV/Å. Atoms tagged 0 stayed where the potentials put them, and those tagged 2 moved as one body. The undoped stacks' and crystalline oxides' values were calculated beforehand in the DFT code, with the same PAW files. A threshold shift is the vacuum step of a blank, which is the same stack with a layer of HfO₂, less this stack's.", "check_against_measurements": "This method missed its check: for six elements, differences between mean shifts were 0.32 V off, where 0.25 was allowed and predicting no change gives 0.44. That supports a large change's direction, and not its size. The other quantities are unchecked. No measured shift was compared for Ba. No measured shift was compared for Rb.", "limits": "There is no silicon channel, gate metal or fixed charge, and the layer was put at the interface by hand. The potentials have no explicit long-range electrostatics. PET-MAD's energies favour large dipoles more than r²SCAN's do, so it probably exaggerates differences between layers. The slab's free faces can set its gap. The melt's height is fixed by an assumed volume for each oxide, which the added thickness mostly repeats.", "note": "This is one small glass. Its step scatters from glass to glass by 0.6 to 1.2 V, depending on the layer, so only the mean of many is a prediction. A state's shares are as the DFT code divides it among the atoms, and another division would give other shares.", "zero_of_the_shifts": "The blank only adds HfO₂ to HfO₂, which should shift nothing, yet its vacuum step lies 0.26 ± 0.05 V from that of the stack with no layer, for an unknown cause. So the zero of these shifts is unsure by about that much, and those from the blank were mostly more negative than the measured ones.", "threshold_shift_of_all_cells_V": {"mean": -1.419, "standard_error": 0.091, "cells": 123, "mean_from_the_stack_with_no_layer": -1.155}, "r2SCAN": {"vacuum_step_hafnia_less_silica_eV": 0.297, "slab_gap_eV": 3.122, "highest_filled_state_shares": {"O": 0.92, "Si": 0.0, "Hf": 0.03, "Ba": 0.05, "Rb": 0.0}, "lowest_empty_state_shares": {"O": 0.4, "Si": 0.04, "Hf": 0.02, "Ba": 0.32, "Rb": 0.22}, "threshold_shift_V": -1.974, "largest_force_left_eV_per_angstrom": 0.072, "dopants": {"Ba": {"effective_coordination_number": 5.27, "oxygen_bond_angstrom": 2.641, "share_of_its_oxygens_on_Si": 0.33, "share_of_its_oxygens_on_Hf": 0.67}, "Rb": {"effective_coordination_number": 5.48, "oxygen_bond_angstrom": 2.935, "share_of_its_oxygens_on_Si": 0.69, "share_of_its_oxygens_on_Hf": 0.38}}, "Si_O_Si_bridges": 45, "oxygens_on_one_Si": 6, "O_O_bonds": 0}, "structure_from_the_learned_potentials": {"cell_angstrom": [10.5, 10.5, 30.0], "elements": "O O O O Si O O Si Si Si O O Si O O O O Si Si O O O O O Si Si O Si O O O O O Si Si Si O Si Si Si Si O O O O O O Si O O O O O O O O O O Si Si Si O O Si O O Si O O O Si O O O Hf O O Hf O O O Hf O O Hf O Hf Hf O O O O Hf Hf Hf O O O Hf Hf O O O O O O O Hf Hf Hf Hf O O Hf Hf O O O O Hf O O Hf Hf O Hf O Hf O O O Hf O O O O O O Hf O O O O O Ba O Ba Ba Ba Ba O Ba O O O O Rb O Rb", "tags": "010010111110011101101110100110101000000001110010011010100001000001101110212112121222212221121112211222222211111112221111121121121212121222221211111111111111111", "positions_angstrom": [[6.782, 2.084, 7.677], [9.33, 8.31, 11.109], [2.41, 1.189, 8.474], [6.141, 0.869, 5.437], [1.071, 6.051, 12.187], [6.708, 7.78, 6.705], [7.282, 6.52, 12.937], [0.054, 0.992, 11.646], [9.964, 5.029, 9.91], [6.505, 7.82, 12.365], [2.587, 3.107, 13.035], [4.824, 8.987, 5.558], [7.979, 6.825, 7.123], [5.015, 2.295, 12.257], [4.619, 5.858, 10.374], [0.653, 5.888, 10.661], [10.348, 5.186, 8.359], [2.441, 0.444, 9.871], [8.309, 7.486, 10.103], [9.706, 1.882, 8.079], [1.451, 1.176, 10.887], [4.873, 7.39, 12.405], [8.58, 5.888, 10.32], [5.014, 4.557, 7.874], [4.774, 2.027, 10.647], [10.426, 5.354, 6.743], [1.465, 5.712, 6.291], [1.007, 3.265, 13.528], [2.126, 9.384, 9.554], [2.702, 5.34, 8.569], [9.668, 3.635, 10.551], [10.083, 3.88, 6.187], [10.474, 2.191, 12.757], [9.359, 0.531, 8.914], [7.016, 2.098, 6.064], [4.957, 0.007, 6.165], [5.346, 5.989, 5.615], [6.513, 0.741, 8.534], [1.21, 9.049, 8.197], [5.143, 7.518, 6.225], [9.977, 2.309, 6.533], [6.86, 7.911, 10.712], [0.16, 10.092, 12.473], [0.519, 4.796, 13.08], [9.336, 6.486, 6.248], [7.905, 10.429, 8.552], [3.857, 0.677, 10.591], [2.366, 6.455, 7.442], [0.948, 1.643, 6.198], [6.469, 9.184, 13.19], [6.136, 1.424, 9.985], [7.331, 5.355, 7.313], [0.631, 7.48, 12.819], [8.602, 1.874, 5.724], [4.154, 3.375, 9.963], [1.222, 7.476, 7.987], [6.362, 3.542, 5.664], [3.753, 7.246, 7.088], [2.174, 0.802, 6.878], [4.237, 6.001, 11.954], [5.979, 4.816, 6.594], [10.334, 9.829, 8.472], [5.356, 10.391, 7.763], [4.13, 4.898, 9.19], [1.809, 9.721, 6.85], [2.675, 6.092, 12.271], [4.191, 3.271, 13.341], [3.577, 0.885, 6.057], [9.393, 0.846, 10.521], [4.763, 4.743, 12.843], [9.932, 8.61, 12.628], [8.545, 7.534, 8.443], [7.614, 5.605, 22.736], [9.128, 0.093, 16.981], [2.362, 6.724, 23.033], [2.329, 6.946, 20.965], [5.446, 5.272, 16.807], [9.364, 1.473, 23.034], [9.374, 1.726, 20.951], [7.612, 8.132, 22.544], [9.194, 4.165, 20.124], [4.112, 4.141, 24.133], [4.104, 2.884, 22.55], [5.863, 8.097, 24.496], [2.362, 1.476, 23.034], [7.575, 6.625, 18.916], [5.865, 6.723, 23.028], [4.112, 9.39, 24.131], [2.365, 5.29, 24.563], [0.297, 1.734, 18.816], [7.416, 9.6, 19.127], [0.61, 8.131, 22.547], [7.727, 8.095, 20.399], [5.918, 3.223, 16.574], [4.064, 3.042, 20.406], [5.866, 5.289, 24.557], [0.611, 2.882, 22.552], [6.063, 1.175, 16.837], [5.994, 0.67, 18.829], [5.864, 1.473, 23.033], [9.364, 2.846, 24.505], [2.36, 8.098, 24.502], [5.863, 0.037, 24.56], [2.364, 0.039, 24.561], [4.112, 0.358, 22.741], [7.612, 2.881, 22.549], [0.78, 4.405, 18.755], [9.579, 5.769, 18.941], [7.519, 3.056, 20.365], [0.581, 2.952, 20.39], [4.012, 8.277, 20.412], [4.425, 1.985, 18.712], [7.807, 1.674, 18.938], [0.613, 9.386, 24.132], [7.614, 9.386, 24.13], [9.364, 0.036, 24.561], [9.382, 9.423, 20.699], [2.348, 9.413, 20.491], [5.86, 7.262, 20.849], [9.314, 0.262, 19.096], [5.824, 4.322, 20.571], [7.614, 0.356, 22.743], [2.337, 5.602, 19.452], [5.698, 5.543, 18.888], [9.362, 8.094, 24.499], [0.641, 8.4, 20.397], [6.888, 3.881, 18.327], [7.615, 4.139, 24.13], [5.878, 1.656, 20.826], [9.362, 5.288, 24.559], [7.4, 3.458, 15.356], [0.614, 4.138, 24.136], [2.358, 1.78, 20.797], [5.862, 2.849, 24.501], [0.768, 6.954, 18.874], [0.614, 0.355, 22.742], [0.615, 5.603, 22.743], [2.362, 2.848, 24.506], [9.365, 6.722, 23.03], [4.104, 8.133, 22.547], [9.427, 5.872, 16.968], [4.112, 5.607, 22.742], [3.869, 4.42, 18.833], [9.422, 6.896, 20.787], [10.327, 8.399, 16.492], [3.97, 6.903, 18.922], [7.396, 6.217, 15.495], [7.584, 0.26, 14.916], [9.604, 2.972, 16.875], [7.861, 4.08, 12.169], [9.176, 8.667, 14.031], [2.469, 0.428, 18.464], [4.554, 3.036, 14.873], [0.379, 9.474, 18.661], [4.725, 9.678, 19.22], [2.308, 4.242, 20.86], [2.701, 4.926, 16.148], [0.867, 3.102, 15.082], [3.461, 9.648, 12.942]]}, "structure_after_r2SCAN": {"cell_angstrom": [10.5, 10.5, 30.0], "elements": "O O O O Si O O Si Si Si O O Si O O O O Si Si O O O O O Si Si O Si O O O O O Si Si Si O Si Si Si Si O O O O O O Si O O O O O O O O O O Si Si Si O O Si O O Si O O O Si O O O Hf O O Hf O O O Hf O O Hf O Hf Hf O O O O Hf Hf Hf O O O Hf Hf O O O O O O O Hf Hf Hf Hf O O Hf Hf O O O O Hf O O Hf Hf O Hf O Hf O O O Hf O O O O O O Hf O O O O O Ba O Ba Ba Ba Ba O Ba O O O O Rb O Rb", "tags": "010010111110011101101110100110101000000001110010011010100001000001101110212112121222212221121112211222222211111112221111121121121212121222221211111111111111111", "positions_angstrom": [[6.782, 2.084, 7.677], [9.342, 8.282, 10.996], [2.41, 1.189, 8.474], [6.141, 0.869, 5.437], [1.066, 6.0, 12.167], [6.708, 7.78, 6.705], [7.192, 6.616, 12.733], [0.071, 0.93, 11.621], [9.905, 4.981, 9.904], [6.442, 7.928, 12.178], [2.666, 3.104, 12.654], [4.824, 8.987, 5.558], [7.979, 6.825, 7.123], [5.138, 2.353, 12.174], [4.619, 5.93, 10.3], [0.599, 5.821, 10.663], [10.348, 5.186, 8.359], [2.481, 0.408, 9.859], [8.28, 7.456, 10.061], [9.706, 1.882, 8.079], [1.456, 1.093, 10.856], [4.802, 7.545, 12.291], [8.53, 5.863, 10.277], [5.014, 4.557, 7.874], [4.803, 2.041, 10.6], [10.426, 5.354, 6.743], [1.465, 5.712, 6.291], [1.17, 3.179, 13.374], [2.175, 9.358, 9.512], [2.702, 5.34, 8.569], [9.59, 3.585, 10.521], [10.083, 3.88, 6.187], [10.538, 2.139, 12.71], [9.359, 0.531, 8.914], [7.016, 2.098, 6.064], [4.957, 0.007, 6.165], [5.346, 5.989, 5.615], [6.513, 0.741, 8.534], [1.21, 9.049, 8.197], [5.143, 7.518, 6.225], [9.977, 2.309, 6.533], [6.822, 7.971, 10.539], [0.132, 10.028, 12.446], [0.62, 4.726, 13.087], [9.336, 6.486, 6.248], [7.905, 10.429, 8.552], [3.884, 0.699, 10.584], [2.366, 6.455, 7.442], [0.948, 1.643, 6.198], [6.492, 9.328, 12.923], [6.159, 1.424, 9.966], [7.331, 5.355, 7.313], [0.552, 7.4, 12.808], [8.602, 1.874, 5.724], [4.168, 3.385, 9.936], [1.222, 7.476, 7.987], [6.362, 3.542, 5.664], [3.753, 7.246, 7.088], [2.174, 0.802, 6.878], [4.223, 6.12, 11.874], [5.979, 4.816, 6.594], [10.334, 9.829, 8.472], [5.356, 10.391, 7.763], [4.13, 4.898, 9.19], [1.809, 9.721, 6.85], [2.665, 6.133, 12.204], [4.212, 3.348, 13.142], [3.577, 0.885, 6.057], [9.388, 0.809, 10.52], [4.776, 4.83, 12.7], [9.895, 8.544, 12.514], [8.545, 7.534, 8.443], [7.79, 5.776, 22.003], [9.35, 0.205, 16.317], [2.538, 6.895, 22.3], [2.504, 7.167, 20.244], [5.563, 5.412, 16.247], [9.54, 1.643, 22.301], [9.534, 1.901, 20.215], [7.788, 8.302, 21.811], [9.39, 4.342, 19.44], [4.288, 4.311, 23.4], [4.28, 3.055, 21.816], [6.038, 8.268, 23.762], [2.538, 1.646, 22.301], [7.775, 6.856, 18.164], [6.04, 6.894, 22.294], [4.287, 9.56, 23.398], [2.541, 5.461, 23.829], [0.455, 1.942, 18.106], [7.592, 9.774, 18.42], [0.785, 8.301, 21.813], [7.922, 8.278, 19.688], [6.003, 3.351, 16.14], [4.259, 3.233, 19.708], [6.041, 5.459, 23.823], [0.786, 3.052, 21.818], [6.215, 1.202, 16.136], [6.194, 0.794, 18.115], [6.039, 1.644, 22.299], [9.539, 3.016, 23.771], [2.536, 8.268, 23.769], [6.038, 0.208, 23.826], [2.539, 0.21, 23.827], [4.288, 0.529, 22.007], [7.788, 3.052, 21.815], [0.966, 4.603, 18.078], [9.763, 5.951, 18.269], [7.711, 3.217, 19.654], [0.755, 3.146, 19.678], [4.165, 8.487, 19.681], [4.764, 2.31, 17.897], [7.987, 1.87, 18.168], [0.788, 9.557, 23.398], [7.789, 9.556, 23.396], [9.539, 0.206, 23.828], [9.56, 9.596, 19.971], [2.539, 9.638, 19.768], [6.028, 7.406, 20.065], [9.512, 0.445, 18.38], [6.007, 4.499, 19.937], [7.789, 0.527, 22.009], [2.502, 5.79, 18.791], [5.866, 5.768, 18.323], [9.538, 8.265, 23.766], [0.846, 8.611, 19.69], [7.139, 4.154, 17.732], [7.79, 4.31, 23.396], [6.051, 1.815, 20.086], [9.538, 5.459, 23.825], [7.431, 3.465, 14.781], [0.789, 4.308, 23.402], [2.572, 1.975, 20.002], [6.038, 3.019, 23.767], [0.938, 7.155, 18.167], [0.789, 0.525, 22.008], [0.791, 5.774, 22.009], [2.537, 3.019, 23.773], [9.541, 6.893, 22.296], [4.28, 8.304, 21.813], [9.66, 6.027, 16.291], [4.288, 5.778, 22.008], [4.058, 4.646, 18.229], [9.596, 7.076, 20.072], [10.695, 8.541, 15.873], [4.104, 7.124, 18.187], [7.469, 6.741, 15.284], [7.873, 0.515, 14.364], [9.682, 3.223, 16.278], [7.705, 4.141, 12.216], [9.033, 8.591, 13.838], [2.655, 0.731, 17.696], [4.454, 3.106, 14.679], [0.622, 9.708, 17.982], [4.853, 9.874, 18.448], [2.473, 4.437, 20.197], [2.817, 5.227, 15.605], [1.298, 2.899, 14.907], [4.01, 10.187, 13.296]]}, "run_times": ["melt and quench of 2 cells with the learned potential PET-MAD, 64 runs (159 atoms): 1,761 to 6,635 s each on 4 vCPUs (AMD EPYC, Intel Xeon).", "r²SCAN relaxation, 123 runs (159 atoms): 126 to 4,817 s each on 16 vCPUs (AMD EPYC, Intel Xeon).", "HSE06 single point, 4 runs (159 atoms): 655 to 1,001 s each on 16 vCPUs (Intel Xeon)."]}